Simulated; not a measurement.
{"molecule": "W(C2H4)(CO)5", "what": "How pentacarbonyl(ethylene)tungsten ionises, takes up an electron and breaks into ions, in the gas", "formula": "C7H4O5W", "ligands": {"C2H4": "ethylene", "CO": "carbonyl"}, "about": "Each species is calculated as one molecule in vacuum, in its lowest form found. Molecules are chosen to fill series, and some have never been made.", "series": ["The ions of M(C2H4)(CO)5, in the gas", "The ions of W(CO)5L (L neutral), in the gas", "Ions by the loss of C2H4 from M(C2H4)(CO)5, in the gas", "Ions by the loss of L from W(CO)5L (L neutral), in the gas", "Ions by the loss of CO from M(C2H4)(CO)5, in the gas", "Ions by the loss of CO from W(CO)5L (L neutral), in the gas"], "method": {"program": "PySCF 2.15.1, with density fitting. Our own code converges most of its orbitals, by direct minimisation, moves the atoms, and does some of its sums in a faster order.", "structures": "Relaxed in ωB97X-D3(BJ) and def2-TZVP (def2-SVP on C and H past 12 atoms), with core potentials beyond Kr, and with diffuse s and p functions for an anion. Differences of its forces gave the harmonic vibrations. Hirshfeld's charges and spins rest on spherical, spin-restricted Hartree–Fock atoms in their ground configurations, with fractional fillings.", "search": "A neutral's shapes, conformers and spins were searched with the learned potential OrbMol-v2, and then with DFT. Each ion was relaxed in its likely spins, first in def2-SVP, from the neutral's structure, from forms that the potential proposed and, with up to 8 atoms, from stretched and bent ones. It's the lowest form that any start reached, even if its bonds changed. Other isomers weren't searched for, and may lie lower. A second search for W(C2H4)(CO)5⁻ started with a neutral ligand pulled off.", "energies": "Differences of single points on those structures, with all electrons and scalar relativity (X2C), in x2c-TZVPPall with diffuse s, p and d functions (on H, x2c-TZVPall with a diffuse s). Each electronic state is the lowest found in ωB97X-D3(BJ), and the other methods start from it. Open shells are unrestricted, and so is a singlet where that was found to lower it. The main method is ωB97M-V, whose VV10 term is added after convergence, and B2GP-PLYP is a double hybrid. Each species has the spin that is lowest in ωB97M-V, unless all three other functionals put another lower. PBE0, and r²SCAN more so, tend to spread a hole or an extra electron too widely, which makes such ions too stable. An anion counts only if it holds its electron, in ωB97M-V and at its own structure, since the energy of one that doesn't depends on the basis.", "shared_terms": "Every method's value includes the same spin–orbit shift, from two-component X2C with Boettger's screening, in a split-valence basis, with 30% exact and 70% non-collinear Slater exchange, whose spin part is scaled where a transition metal's spin would otherwise change. In tests that scaling itself lowered a state by up to 0.14 eV (2% of an ionisation energy), and which states had it isn't recorded. The shift can also miss much of a degenerate level's lowering, which matters most in small radicals of heavy metals. Adiabatic values and thresholds are for 0 K, with the same unscaled zero-point energies. Vertical ones have none. An affinity is positive where the anion lies below the neutral.", "neutrals_whose_search_was_refined_in_PBE0-D3(BJ)_in_dft": ["W(C2H4)(CO)5", "W(CO)5", "C2H4", "W(C2H4)(CO)4", "CO"]}, "checks_against_measurements": ["On 24 measured vertical ionisation energies of transition metals' compounds (d⁰ and d¹⁰ halides and oxides, metallocenes and two carbonyls), ωB97M-V is off by a mean of 0.22 eV (2.3%), which passes the limit of 5% that was set beforehand, as do its trends. It had no case like this one, so this counts as unchecked.", "On 23 measured adiabatic ionisation energies of transition metals' compounds (small oxides, carbonyls, Cp compounds and three monofluorides), ωB97M-V is off by a mean of 0.22 eV (2.9%), which passes the limit of 5% that was set beforehand, as do its trends. It had no case like this one, so this counts as unchecked.", "On 36 measured adiabatic electron affinities of transition metals' compounds (mostly oxides and carbonyls, with only two halides), ωB97M-V is off by a mean of 0.20 eV (9.8%), which passes the limit of 12% that was set beforehand, as do its trends. It had no case like this one, so this counts as unchecked.", "On 14 measured vertical detachment energies (two thirds of them of metal halides' closed-shell anions), ωB97M-V is off by a mean of 0.13 eV (2.7%), but that is too few to judge. It gave no value for 1 more. Its mean signed error is -2.0%, and its largest is 0.22 eV. Its differences between related molecules are 17% off, and 5 of the 5 that are clearly not zero have the right sign. The other methods' mean errors are PBE0-D3(BJ) 11.1% on 14, r²SCAN-D4 15.0% on 14, B2GP-PLYP-D3(BJ) 5.4% on 14, CCSD(T) 1.2% on 14.", "On 16 measured thresholds of dissociative ionisation (of halomethanes, three hydrides and three carbonyls), ωB97M-V is off by a mean of 0.25 eV (2.1%), which passes the limit of 3% that was set beforehand, as do its trends. It had no case like this one, so this counts as unchecked.", "Vertical affinities and the other thresholds have no check of their own."], "check_of_the_search": "120 of these molecules, of up to 25 atoms, were drawn at random and calculated again from other starts, with twice the search. Of 63 main-group ones, 59 kept their ionisation energies and adiabatic affinity within 0.05 eV (about 0.5% of an ionisation energy), and in 1 a value changed by over 0.2 eV or only one search found the ion. Of 57 with a transition metal, 54 kept their ionisation energies and adiabatic affinity within 0.05 eV (about 0.5% of an ionisation energy), and in none a value changed by over 0.2 eV or only one search found the ion.", "check_in_a_second_code": "Psi4 1.11 repeated ωB97M-V's single points for 56 small molecules drawn at random, from its own first guess and with no search for the electronic state. Of 99 adiabatic ionisation energies and affinities, 88 agree within 0.02 eV (about 0.2% of an ionisation energy, or 1% of an affinity), and 9 differ by over 0.1 eV. In 8 of those Psi4's total energies are the higher, as they would be if it stopped in a higher state. The median difference is 0.3 meV. ", "doubts": ["Some of these results are doubtful; see the notes after them."], "ionisation": {"vertical_ionisation_energy": {"eV": {"ωB97M-V": 7.72, "PBE0-D3(BJ)": 8.03, "r²SCAN-D4": 8.13, "B2GP-PLYP-D3(BJ)": 8.07}, "agreement": "They agree on its sign, and span 0.41 eV (5% of ωB97M-V's).", "of_which_eV": {"spin–orbit": -0.03}}, "adiabatic_ionisation_energy": {"eV": {"ωB97M-V": 7.52, "PBE0-D3(BJ)": 7.92, "r²SCAN-D4": 8.08, "B2GP-PLYP-D3(BJ)": 7.96}, "agreement": "They agree on its sign, and span 0.56 eV (7% of ωB97M-V's).", "of_which_eV": {"zero-point": -0.03, "spin–orbit": 0.0}}, "the_ion's_relaxation_from_the_neutral's_structure_in_ωB97M-V_eV": -0.2, "the_orbital_that_is_emptied_in_ωB97M-V": {"percent_on": {"W 5d": 63, "O 2p": 19, "C 2p": 14}, "rms_radius_Å": 1.9, "without_that_electron_it_is_a": "doublet"}}, "attachment": {"adiabatic_electron_affinity": {"the_ion_is": "loosely held pieces", "eV": {"ωB97M-V": 0.62, "PBE0-D3(BJ)": 0.87, "r²SCAN-D4": 1.03, "B2GP-PLYP-D3(BJ)": 0.71}, "agreement": "They agree on its sign, and span 0.41 eV (66% of ωB97M-V's).", "of_which_eV": {"zero-point": 0.12, "spin–orbit": 0.0}}, "anion's_vertical_detachment_energy": {"the_ion_is": "loosely held pieces", "eV": {"ωB97M-V": 2.14, "PBE0-D3(BJ)": 2.29, "r²SCAN-D4": 2.31, "B2GP-PLYP-D3(BJ)": 2.11}, "agreement": "They agree on its sign, and span 0.20 eV (9% of ωB97M-V's).", "of_which_eV": {"spin–orbit": -0.01}}, "the_extra_electron's_orbital_in_the_relaxed_anion_in_ωB97M-V": {"percent_on": {"C 2p": 49, "O 2p": 19, "W 5d": 18, "beyond the free atoms' filled and partly filled shells": 7}, "rms_radius_Å": 2.3, "without_that_electron_it_is_a": "singlet"}, "notes": ["At the neutral's structure, W(C2H4)(CO)5⁻ isn't bound in these calculations, so no vertical affinity is given.", "W(C2H4)(CO)5⁻ has 2 stretched or broken W–C bonds (3.49, 4.30 Å). Without the long bonds, its pieces are C5O5W (Hirshfeld charge -0.95) and C2H4 (Hirshfeld charge -0.05).", "A spectrum is unlikely to show the adiabatic value, since that form is so unlike the neutral, and a barrier may lie between them."]}, "breaking": {"a_threshold_is": "The least energy that an electron has to bring, for two parts at rest in their lowest forms. An ion can appear later than that, since no barrier or rate of breaking is calculated, and attachment happens only at the molecule's resonances, which aren't calculated either. A negative threshold means that the step gives out energy. To break a bond into neutrals or an ion pair, an electron usually has to excite the molecule first, which can take several eV more than the energy given. Only the breaks that are listed were calculated, and another, such as one within a ligand or the loss of H2 or HX, may need less.", "breaks": [{"parts": [{"species": "W(CO)5", "name": "pentacarbonyltungsten", "spins": {"W(CO)5": "singlet", "W(CO)5⁺": "doublet", "W(CO)5⁻": "doublet"}, "in_ωB97M-V_eV": {"adiabatic ionisation energy": 7.9, "adiabatic electron affinity": 2.07}}, {"species": "C2H4", "name": "ethylene", "spins": {"C2H4": "singlet", "C2H4⁺": "doublet"}, "in_ωB97M-V_eV": {"adiabatic ionisation energy": 10.23}, "notes": ["No form of C2H4⁻ was found that holds its electron and lies less than 1 eV above C2H4, in ωB97X-D3(BJ) and without zero-point energy."]}], "thresholds": [{"bond dissociation energy at 0 K": "W(C2H4)(CO)5 → W(CO)5 + C2H4", "eV": {"ωB97M-V": 1.48, "PBE0-D3(BJ)": 1.46, "r²SCAN-D4": 1.44, "B2GP-PLYP-D3(BJ)": 1.5}, "agreement": "They agree on its sign, and span 0.06 eV (4% of ωB97M-V's).", "of_which_eV": {"zero-point": -0.09, "spin–orbit": -0.02}}, {"dissociative ionisation": "e⁻ + W(C2H4)(CO)5 → W(CO)5⁺ + C2H4 + 2 e⁻", "eV": {"ωB97M-V": 9.38, "PBE0-D3(BJ)": 9.81, "r²SCAN-D4": 9.96, "B2GP-PLYP-D3(BJ)": 9.89}, "agreement": "They agree on its sign, and span 0.58 eV (6% of ωB97M-V's).", "of_which_eV": {"zero-point": -0.11, "spin–orbit": -0.05}, "dissociation_energy_of_W(C2H4)(CO)5⁺_into_these_in_ωB97M-V_eV": 1.86}, {"dissociative ionisation": "e⁻ + W(C2H4)(CO)5 → W(CO)5 + C2H4⁺ + 2 e⁻", "eV": {"ωB97M-V": 11.72, "PBE0-D3(BJ)": 11.67, "r²SCAN-D4": 11.61, "B2GP-PLYP-D3(BJ)": 11.77}, "agreement": "They agree on its sign, and span 0.16 eV (1% of ωB97M-V's).", "of_which_eV": {"zero-point": -0.15, "spin–orbit": -0.02}, "dissociation_energy_of_W(C2H4)(CO)5⁺_into_these_in_ωB97M-V_eV": 4.2}, {"dissociative attachment": "e⁻ + W(C2H4)(CO)5 → W(CO)5⁻ + C2H4", "eV": {"ωB97M-V": -0.59, "PBE0-D3(BJ)": -0.79, "r²SCAN-D4": -0.95, "B2GP-PLYP-D3(BJ)": -0.66}, "agreement": "They agree on its sign, and span 0.36 eV (61% of ωB97M-V's).", "of_which_eV": {"zero-point": -0.12, "spin–orbit": -0.01}, "dissociation_energy_of_W(C2H4)(CO)5⁻_into_these_in_ωB97M-V_eV": 0.03}, {"ion pair": "e⁻ + W(C2H4)(CO)5 → W(CO)5⁻ + C2H4⁺ + e⁻", "eV": {"ωB97M-V": 9.64, "PBE0-D3(BJ)": 9.42, "r²SCAN-D4": 9.22, "B2GP-PLYP-D3(BJ)": 9.62}, "agreement": "They agree on its sign, and span 0.42 eV (4% of ωB97M-V's).", "of_which_eV": {"zero-point": -0.18, "spin–orbit": -0.01}}]}, {"parts": [{"species": "W(C2H4)(CO)4", "name": "tetracarbonyl(ethylene)tungsten", "spins": {"W(C2H4)(CO)4": "singlet", "W(C2H4)(CO)4⁺": "doublet", "W(C2H4)(CO)4⁻": "doublet"}, "in_ωB97M-V_eV": {"adiabatic ionisation energy": 7.54, "adiabatic electron affinity": 1.6}}, {"species": "CO", "name": "carbon monoxide", "spins": {"CO": "singlet", "CO⁺": "doublet"}, "in_ωB97M-V_eV": {"adiabatic ionisation energy": 14.21}, "notes": ["No form of CO⁻ was found that holds its electron and lies less than 1 eV above CO, in ωB97X-D3(BJ) and without zero-point energy."]}], "thresholds": [{"bond dissociation energy at 0 K": "W(C2H4)(CO)5 → W(C2H4)(CO)4 + CO", "eV": {"ωB97M-V": 1.53, "PBE0-D3(BJ)": 1.68, "r²SCAN-D4": 1.72, "B2GP-PLYP-D3(BJ)": 1.69}, "agreement": "They agree on its sign, and span 0.19 eV (12% of ωB97M-V's).", "of_which_eV": {"zero-point": -0.11, "spin–orbit": 0.0}}, {"dissociative ionisation": "e⁻ + W(C2H4)(CO)5 → W(C2H4)(CO)4⁺ + CO + 2 e⁻", "eV": {"ωB97M-V": 9.07, "PBE0-D3(BJ)": 9.52, "r²SCAN-D4": 9.69, "B2GP-PLYP-D3(BJ)": 9.6}, "agreement": "They agree on its sign, and span 0.62 eV (7% of ωB97M-V's).", "of_which_eV": {"zero-point": -0.11, "spin–orbit": -0.01}, "dissociation_energy_of_W(C2H4)(CO)5⁺_into_these_in_ωB97M-V_eV": 1.56}, {"dissociative ionisation": "e⁻ + W(C2H4)(CO)5 → W(C2H4)(CO)4 + CO⁺ + 2 e⁻", "eV": {"ωB97M-V": 15.75, "PBE0-D3(BJ)": 15.65, "r²SCAN-D4": 15.55, "B2GP-PLYP-D3(BJ)": 15.72}, "agreement": "They agree on its sign, and span 0.20 eV (1% of ωB97M-V's).", "of_which_eV": {"zero-point": -0.11, "spin–orbit": 0.0}, "dissociation_energy_of_W(C2H4)(CO)5⁺_into_these_in_ωB97M-V_eV": 8.23}, {"dissociative attachment": "e⁻ + W(C2H4)(CO)5 → W(C2H4)(CO)4⁻ + CO", "eV": {"ωB97M-V": -0.07, "PBE0-D3(BJ)": -0.08, "r²SCAN-D4": -0.14, "B2GP-PLYP-D3(BJ)": -0.02}, "agreement": "They leave its sign open, as one is within 0.05 eV of zero, and span 0.12 eV (171% of ωB97M-V's).", "of_which_eV": {"zero-point": -0.15, "spin–orbit": 0.0}, "dissociation_energy_of_W(C2H4)(CO)5⁻_into_these_in_ωB97M-V_eV": 0.55}, {"ion pair": "e⁻ + W(C2H4)(CO)5 → W(C2H4)(CO)4⁻ + CO⁺ + e⁻", "eV": {"ωB97M-V": 14.15, "PBE0-D3(BJ)": 13.9, "r²SCAN-D4": 13.69, "B2GP-PLYP-D3(BJ)": 14.0}, "agreement": "They agree on its sign, and span 0.46 eV (3% of ωB97M-V's).", "of_which_eV": {"zero-point": -0.14, "spin–orbit": 0.0}}]}], "notes": ["In ωB97M-V the lowest dissociative ionisation here is e⁻ + W(C2H4)(CO)5 → W(C2H4)(CO)4⁺ + CO + 2 e⁻, at 9.07 eV. It's the lowest in the other methods too.", "In ωB97M-V the lowest dissociative attachment here is e⁻ + W(C2H4)(CO)5 → W(CO)5⁻ + C2H4, at -0.59 eV. It's the lowest in the other methods too."]}, "structures": [{"species": "W(C2H4)(CO)5", "spin": "singlet", "in_ωB97X-D3(BJ)": {"parts": [{"part": "W", "count": 1, "Hirshfeld_charge_e": 0.04}, {"part": "C2H4", "count": 1, "distances_Å": {"W–C": [2.374, 2.374]}, "Hirshfeld_charge_e": 0.03}, {"part": "CO", "count": 4, "distances_Å": {"W–C": 2.063}, "Hirshfeld_charge_e": 0.0}, {"part": "CO", "count": 1, "distances_Å": {"W–C": 2.026}, "Hirshfeld_charge_e": -0.04}], "angles_degrees": {"C–W–C": [86, 90, 92, 172, 176], "C–W–C2H4": [88, 94, 180]}, "zero_point_energy_eV": 2.616, "atoms_Å": "W 0.000 0.000 0.000; C -1.094 -1.913 -0.883; C -2.042 -1.203 -0.143; H -0.633 -2.811 -0.463; H -1.093 -1.851 -1.974; H -2.323 -1.545 0.857; H -2.784 -0.585 -0.654; C 1.498 -0.950 -1.055; O 2.337 -1.466 -1.631; C 1.399 1.395 0.450; O 2.190 2.186 0.702; C -1.295 1.143 1.130; O -1.996 1.787 1.761; C 0.466 -1.119 1.665; O 0.720 -1.746 2.587; C -0.565 1.021 -1.698; O -0.884 1.583 -2.641"}}, {"species": "W(C2H4)(CO)5⁺", "spin": "doublet", "⟨S²⟩_in_ωB97M-V": 0.75, "starts_relaxed": {"by the learned potential": 26, "by DFT": 3}, "in_ωB97X-D3(BJ)": {"parts": [{"part": "W", "count": 1, "Hirshfeld_charge_e": 0.19, "Hirshfeld_spin": 0.64}, {"part": "C2H4", "count": 1, "distances_Å": {"W–C": [2.359, 2.36]}, "Hirshfeld_charge_e": 0.17, "Hirshfeld_spin": 0.04}, {"part": "CO", "count": 2, "distances_Å": {"W–C": 2.127}, "Hirshfeld_charge_e": 0.16, "Hirshfeld_spin": 0.1}, {"part": "CO", "count": 1, "distances_Å": {"W–C": 2.12}, "Hirshfeld_charge_e": 0.16, "Hirshfeld_spin": 0.13}, {"part": "CO", "count": 2, "distances_Å": {"W–C": 2.08}, "Hirshfeld_charge_e": 0.08, "Hirshfeld_spin": 0.0}], "angles_degrees": {"C–W–C": [88, 90, 176, 180], "C–W–C2H4": [90, 92, 180]}, "zero_point_energy_eV": 2.59, "atoms_Å": "W 0.000 0.000 0.000; C -1.433 -1.872 0.104; C -1.692 -1.224 -1.099; H -2.109 -1.747 0.957; H -0.820 -2.779 0.124; H -2.573 -0.583 -1.204; H -1.284 -1.614 -2.037; C 1.482 -1.174 -0.975; O 2.273 -1.792 -1.492; C 1.471 1.454 0.464; O 2.254 2.228 0.708; C -1.475 1.179 0.979; O -2.260 1.802 1.499; C 0.452 -0.923 1.809; O 0.693 -1.429 2.793; C -0.343 1.033 -1.773; O -0.533 1.593 -2.739"}}, {"species": "W(C2H4)(CO)5⁻", "spin": "doublet", "⟨S²⟩_in_ωB97M-V": 0.77, "spins_relaxed": ["doublet", "quartet"], "starts_relaxed": {"by the learned potential": 23, "by DFT": 7}, "in_ωB97X-D3(BJ)": {"parts": [{"part": "W", "count": 1, "Hirshfeld_charge_e": -0.02, "Hirshfeld_spin": 0.28}, {"part": "C2H4", "count": 1, "distances_Å": {"W–C": [3.492, 4.303]}, "Hirshfeld_charge_e": -0.05, "Hirshfeld_spin": 0.1}, {"part": "CO", "count": 4, "distances_Å": {"W–C": 2.038}, "Hirshfeld_charge_e": -0.18, "Hirshfeld_spin": 0.18}, {"part": "CO", "count": 1, "distances_Å": {"W–C": 1.949}, "Hirshfeld_charge_e": -0.23, "Hirshfeld_spin": -0.07}], "angles_degrees": {"C–W–C": [89, 90, 95, 96, 168, 169], "C–W–C2H4": [68, 83, 86, 100, 165]}, "zero_point_energy_eV": 2.496, "atoms_Å": "W 0.000 0.000 0.000; C -2.569 -3.447 -0.181; C -2.510 -2.281 -0.832; H -1.919 -4.286 -0.450; H -3.239 -3.594 0.673; H -1.823 -2.120 -1.669; H -3.136 -1.430 -0.549; C 1.288 -1.143 -1.089; O 2.004 -1.807 -1.718; C 1.362 1.203 0.705; O 2.175 1.925 1.127; C -1.562 0.902 0.945; O -2.469 1.401 1.473; C 0.100 -1.367 1.511; O 0.127 -2.166 2.351; C -0.387 1.114 -1.659; O -0.624 1.735 -2.611"}}], "notes_on_the_results": {"doubts": ["ωB97M-V lies 0.44 eV outside the other functionals' range for e⁻ + W(C2H4)(CO)5 → W(C2H4)(CO)4⁺ + CO + 2 e⁻ (and over 0.3 eV for the vertical ionisation energy, the adiabatic ionisation energy and 1 more threshold), so the main value is unsure. In smaller compounds of transition metals where it did so, CCSD(T) usually lay towards the others."]}, "run_times": ["ωB97X-D3(BJ) relaxations of a neutral species, with its vibrations, and its single points in four functionals and with spin–orbit coupling, and its ions at that structure, its Hartree–Fock orbitals and its dipole in small fields, in PySCF, 3 runs (11 to 17 atoms): 759 to 2,077 s each on 16 vCPUs (AMD EPYC, Intel Xeon).", "search over the ions' shapes, conformers and spins, with the learned potential OrbMol-v2, 4 runs (6 to 17 atoms): 25 to 130 s each on 4 vCPUs (AMD EPYC).", "ωB97X-D3(BJ) relaxations of a cation, with its vibrations, and its single points in four functionals and with spin–orbit coupling, in PySCF, 3 runs (11 to 17 atoms): 1,664 to 2,875 s each on 16 vCPUs (AMD EPYC).", "ωB97X-D3(BJ) relaxations of an anion, with its vibrations, and its single points in four functionals and with spin–orbit coupling, in PySCF, 3 runs (11 to 17 atoms): 1,695 to 3,993 s each on 16 vCPUs (AMD EPYC, Intel Xeon).", "ωB97X-D3(BJ) relaxations of an anion, with its vibrations, and its single points in four functionals and with spin–orbit coupling, in PySCF (17 atoms): 2,681 s on 32 vCPUs (Intel Xeon).", "ωB97X-D3(BJ) relaxations of a neutral species, with its vibrations, and its single points in four functionals and with spin–orbit coupling, and its ions at that structure, its Hartree–Fock orbitals and its dipole in small fields, in PySCF, 2 runs (2 to 6 atoms): 21 to 58 s each on 4 vCPUs (AMD EPYC).", "ωB97X-D3(BJ) relaxations of a cation, with its vibrations, and its single points in four functionals and with spin–orbit coupling, in PySCF, 2 runs (2 to 6 atoms): 26 to 63 s each on 4 vCPUs (AMD EPYC).", "ωB97X-D3(BJ) relaxations of an anion, in PySCF, 2 runs (2 to 6 atoms): 14 to 246 s each on 4 vCPUs (AMD EPYC, Intel Xeon)."]}